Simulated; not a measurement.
{"material": "Pt₃Sn on 6H-SiC(000-1)", "family": "contacts to silicon carbide", "design": {"semiconductor": "6H-SiC", "face": "(000-1)", "contact": "Pt3Sn"}, "name": "Pt₃Sn on 6H-SiC(000-1)", "semiconductor": "6H-SiC", "semiconductor_face": "(000-1)", "contact": "Pt3Sn", "contact_structure": "relaxed from COD 1523555", "contact_space_group": "Pm-3m", "spin": "none, so any magnetic order is left out", "terminating_element": null, "segregated_element": null, "method": "Periodic cells of alternating semiconductor and contact, each with two interfaces and its own orientation of the contact, which takes the strain. The learned potential PET-MAD chose each cell's endings and arrangement. Our DFT code then relaxed all but the semiconductor's middle in r²SCAN (PAW, 480 eV). A barrier joins r²SCAN's Fermi level to the bulk's HSE06 band edges through the electrostatic potential in that middle, with spin–orbit coupling in the valence edge. It is the named face's, and the interface energy is the mean of that face's and the opposite one's. The interface energy is against the bulk semiconductor and the strained contact, whose strain energy is the learned potential's, at the chemical potentials given, which are in the middle of any range that is left free, and against the pure element for any added atoms. That with no reservoir has each cell at the potentials that favour it least, of those that the two crystals allow. A relaxation has settled once its forces are under 0.12 eV/Å and the next step promises under 0.03 eV, or once they are under 0.35 eV/Å and two steps have gained under 0.03 eV.", "check_against_measurements": {"summary": "This method failed its comparison with measurements on such contacts. Against 8 published barriers of cleanly laid or reacted contacts on bare 6H-SiC, it was 0.39 eV off (root mean square), and 0.18 eV too high on average. Seven more, on oxygen-covered 3C-SiC, were 0.71 eV too low. Over all 15, the difference between two contacts was 0.51 eV off, which is worse than the 0.41 eV of predicting none, and had the right sign in only 12 of 23 pairs that differ by 0.2 eV or more. Most compounds, and interface energies, are unchecked. The calculated gaps are 0.11 to 0.14 eV under the measured ones in Hara's thesis (Kyoto University). So these values are this method's, and aren't known to be a real contact's.", "properties": {}}, "notes": ["on this polar face the barrier is rough, as the potential's slope in the semiconductor's middle is followed in a straight line to the face", "every interface is clean and at 0 K; the search lets the outer 3 to 4 Å of each crystal mix, which for a reactive metal can take up most or all of the contact, as that may be only 11 Å thick", "the search is short and can miss the lowest arrangement, and the barriers have no image lowering or band bending", "the k-mesh is shifted to leave out the zone's centre, so states at a band's very edge aren't sampled; a negative barrier means that the Fermi level lies in the band, and its size is rough", "VASP supplied the band edges' small steps from the k-mesh to the true extrema, and the spin–orbit shift", "the search could add or remove outer atoms, so the element that meets the contact needn't be the one that usually ends this face"], "caution": "Some of these results are doubtful; see the notes after them.", "electron_barrier_eV": 0.87, "hole_barrier_eV": 2.04, "hse06_band_gap_eV": 2.91, "interface_energy_J_per_m2": -0.1, "interface_energy_with_no_reservoir_J_per_m2": 0.64, "values_are": "means over the cells", "cells_without_a_result": 0, "barrier_standard_error_eV": 0.16, "barrier_standard_error_is": "from the 0.27 eV by which such a contact's cells usually scatter", "chemical_potentials_against_the_elements_eV": {"Si": -0.36, "C": -0.36, "Pt": -0.28, "Sn": -0.85}, "cells": [{"contact_face": "(100)", "contact_strains_percent": [-2.7, -6.4], "area_angstrom2": 73.8, "formula": "C72Pt52Si83Sn15", "electron_barrier_eV": 0.73, "hole_barrier_eV": 2.18, "interface_energy_J_per_m2": 0.27, "rough_electron_barrier_at_the_opposite_face_eV": 1.6, "k_mesh": [6, 2, 1], "largest_force_eV_per_angstrom": 0.098, "relaxation_settled": true, "thickest_mixed_layer_angstrom": 0.5, "contact_atoms": 67, "contact_atoms_over_3.6_angstrom_from_the_semiconductors": 43, "structure_from_the_learned_potential": {"lattice_angstrom": [[4.615, 2.664, 0.0], [-9.23, 10.658, 0.0], [4.462, -1.191, 37.393]], "species": ["Sn", "Sn", "Sn", "Sn", "Pt", "Pt", "Sn", "Pt", "Pt", "Pt", "Si", "Si", "Pt", "Pt", "Pt", "Pt", "Pt", "Pt", "Pt", "Pt", "Pt", "Si", "Si", "Si", "Si", "Si", "Si", "Si", "Si", "Si", "C", "C", "C", "C", "C", "C", "C", "C", "C", "Si", "Si", "Si", "Si", "Si", "Si", "Si", "Si", "Si", "C", "C", "C", "C", "C", "C", "C", "C", "C", "Si", "Si", "Si", "Si", "Si", "Si", "Si", "Si", "Si", "C", "C", "C", "C", "C", "C", "C", "C", "C", "Si", "Si", "Si", "Si", "Si", "Si", "Si", "Si", "Si", "C", "C", "C", "C", "C", "C", "C", "C", "C", "Si", "Si", "Si", "Si", "Si", "Si", "Si", "Si", "Si", "C", "C", "C", "C", "C", "C", "C", "C", "C", "Si", "Si", "Si", "Si", "Si", "Si", "Si", "Si", "Si", "C", "C", "C", "C", "C", "C", "C", "C", "C", "Si", "Si", "Si", "Si", "Si", "Si", "Si", "Si", "Si", "C", "C", "C", "C", "C", "C", "C", "C", "C", "Si", "Si", "Si", "Si", "Si", "Si", "Si", "Si", "Si", "C", "C", "C", "C", "C", "C", "C", "C", "C", "Si", "Si", "Si", "Si", "Si", "Si", "Si", "Si", "Si", "Pt", "Pt", "Pt", "Pt", "Pt", "Pt", "Pt", "Pt", "Pt", "Pt", "Pt", "Pt", "Sn", "Pt", "Sn", "Sn", "Sn", "Sn", "Pt", "Pt", "Pt", "Pt", "Pt", "Pt", "Pt", "Pt", "Pt", "Pt", "Pt", "Sn", "Pt", "Sn", "Pt", "Sn", "Pt", "Sn", "Pt", "Sn", "Pt", "Pt", "Pt", "Pt", "Pt", "Pt", "Pt", "Pt", "Pt", "Pt"], "cartesian_positions_angstrom": [[-4.42, 5.065, -15.53], [-0.216, 4.213, -15.364], [-6.381, 10.113, -15.362], [3.182, 3.494, -15.232], [-4.356, 11.902, -15.217], [1.105, 1.687, -15.306], [-2.934, 9.487, -14.87], [-5.004, 7.786, -15.412], [-2.309, 6.776, -15.147], [1.799, 5.848, -14.364], [1.508, 0.942, -13.061], [-2.984, 5.534, -13.078], [-4.889, 9.892, -12.772], [-0.459, 7.213, -12.826], [-0.944, 4.582, -12.683], [-7.59, 9.296, -12.708], [-5.81, 7.192, -12.74], [-0.55, 1.912, -12.654], [-5.61, 12.483, -12.679], [1.557, 3.615, -12.745], [-3.157, 7.776, -12.595], [1.537, 4.371, -10.477], [-0.027, 7.12, -10.476], [-1.509, 4.454, -10.412], [-4.625, 9.78, -10.419], [-6.136, 7.12, -10.418], [-7.67, 9.728, -10.391], [-0.047, 1.783, -10.372], [-6.119, 12.442, -10.383], [-3.087, 7.162, -10.353], [1.533, 6.197, -9.882], [-7.695, 11.543, -9.816], [-1.55, 6.234, -9.764], [-4.606, 6.215, -9.759], [-0.001, 3.549, -9.729], [-4.604, 11.543, -9.73], [-3.073, 8.931, -9.732], [-6.135, 8.883, -9.728], [3.064, 3.541, -9.718], [1.534, 6.212, -7.934], [-7.692, 11.544, -7.891], [-1.538, 6.224, -7.879], [-4.614, 6.215, -7.876], [-0.001, 3.553, -7.86], [-4.608, 11.546, -7.854], [-6.144, 8.882, -7.855], [-3.075, 8.9, -7.855], [3.068, 3.551, -7.853], [-3.074, 5.318, -7.269], [0.004, 5.335, -7.261], [-1.551, 2.669, -7.256], [-6.155, 10.663, -7.244], [-1.539, 7.999, -7.244], [1.533, 2.656, -7.241], [-9.227, 10.662, -7.245], [-4.607, 7.992, -7.237], [-3.07, 10.667, -7.223], [-6.154, 10.661, -5.35], [-4.61, 7.992, -5.348], [-3.074, 10.661, -5.341], [-3.075, 5.323, -5.365], [-1.536, 7.994, -5.353], [-1.545, 2.669, -5.359], [0.004, 5.334, -5.361], [0.002, 0.004, -5.352], [1.536, 2.66, -5.351], [1.538, 0.888, -4.713], [-6.149, 8.884, -4.715], [-4.615, 11.549, -4.716], [-4.611, 6.214, -4.72], [-3.074, 8.882, -4.714], [1.537, 6.218, -4.718], [-1.539, 6.216, -4.725], [3.075, 3.554, -4.722], [-0.002, 3.555, -4.724], [1.538, 0.888, -2.831], [-6.153, 8.882, -2.831], [-4.615, 11.546, -2.831], [-4.615, 6.217, -2.831], [-3.077, 8.882, -2.831], [1.538, 6.217, -2.831], [-1.538, 6.217, -2.831], [3.077, 3.553, -2.831], [0.0, 3.553, -2.831], [0.0, 1.776, -2.204], [-7.692, 9.77, -2.204], [-6.153, 12.434, -2.204], [-1.538, 9.77, -2.204], [-4.615, 9.77, -2.204], [0.0, 7.105, -2.204], [-3.077, 7.105, -2.204], [1.538, 4.441, -2.204], [-1.538, 4.441, -2.204], [0.0, 1.776, -0.317], [-7.692, 9.77, -0.317], [-6.153, 12.434, -0.317], [-1.538, 9.77, -0.317], [-4.615, 9.77, -0.317], [0.0, 7.105, -0.317], [-3.077, 7.105, -0.317], [1.538, 4.441, -0.317], [-1.538, 4.441, -0.317], [-6.153, 10.658, 0.307], [-4.615, 7.993, 0.307], [-3.077, 10.658, 0.307], [-3.077, 5.329, 0.307], [-1.538, 7.993, 0.307], [-1.538, 2.664, 0.307], [0.0, 5.329, 0.307], [0.0, 0.0, 0.307], [1.538, 2.664, 0.307], [-6.153, 10.658, 2.2], [-4.615, 7.993, 2.2], [-3.077, 10.658, 2.2], [-3.077, 5.329, 2.2], [-1.538, 7.993, 2.2], [-1.538, 2.664, 2.2], [0.0, 5.329, 2.2], [0.0, 0.0, 2.2], [1.538, 2.664, 2.2], [0.0, 1.776, 2.831], [-7.692, 9.77, 2.831], [-6.153, 12.434, 2.831], [-1.538, 9.77, 2.831], [-4.615, 9.77, 2.831], [0.0, 7.105, 2.831], [-3.077, 7.105, 2.831], [1.538, 4.441, 2.831], [-1.538, 4.441, 2.831], [-0.005, 1.781, 4.712], [-7.692, 9.763, 4.707], [-6.15, 12.437, 4.709], [-1.531, 9.768, 4.71], [-4.617, 9.77, 4.708], [-0.005, 7.102, 4.717], [-3.075, 7.096, 4.714], [1.536, 4.436, 4.715], [-1.538, 4.44, 4.718], [1.538, 0.886, 5.312], [-6.152, 8.879, 5.352], [-4.616, 11.545, 5.354], [-4.613, 6.211, 5.365], [-3.073, 8.879, 5.317], [1.534, 6.214, 5.337], [-1.539, 6.211, 5.375], [3.076, 3.554, 5.36], [-0.002, 3.554, 5.368], [1.538, 0.887, 7.17], [-3.074, 8.877, 7.178], [-3.082, 3.55, 7.208], [-4.617, 11.546, 7.24], [3.074, 3.556, 7.25], [-6.151, 8.877, 7.238], [-4.611, 6.209, 7.258], [-0.002, 3.554, 7.264], [-1.538, 6.208, 7.274], [0.009, 0.006, 7.843], [-6.163, 10.657, 7.842], [1.539, 2.649, 7.845], [-3.077, 10.649, 7.845], [-4.604, 7.994, 7.845], [-1.547, 7.993, 7.865], [-1.549, 2.67, 7.877], [-3.078, 5.314, 7.893], [0.009, 5.33, 7.904], [0.29, 0.185, 9.689], [-6.442, 10.815, 9.691], [1.541, 2.295, 9.689], [-3.083, 10.332, 9.692], [-4.292, 8.165, 9.686], [-1.876, 8.167, 9.71], [-1.826, 2.854, 9.736], [-3.072, 4.964, 9.76], [0.296, 5.502, 9.778], [-7.712, 9.451, 11.179], [-5.868, 7.324, 11.138], [-0.285, 1.951, 11.205], [1.589, 4.054, 11.179], [-4.893, 9.931, 11.169], [-5.843, 12.586, 11.166], [-0.361, 7.315, 11.248], [-1.212, 4.617, 11.31], [-3.108, 6.734, 11.271], [1.613, 1.752, 13.382], [-3.452, 10.789, 13.566], [-1.803, 2.709, 13.466], [-1.99, 8.49, 13.386], [-4.606, 7.81, 13.55], [-6.117, 10.06, 13.59], [4.162, 2.807, 13.612], [0.348, 4.248, 13.614], [-3.237, 5.073, 13.569], [-2.698, 6.964, 15.443], [-1.406, 4.559, 15.646], [0.888, 5.922, 15.604], [2.302, 3.483, 15.508], [-5.475, 11.724, 15.694], [-3.983, 9.368, 15.822], [-6.323, 8.109, 15.733], [-0.427, 8.362, 15.642], [-0.01, 2.17, 15.731], [-7.824, 10.462, 15.61], [-1.112, 6.44, 17.719], [-3.306, 5.008, 17.724], [-1.967, 2.516, 17.742], [0.303, 3.998, 17.798], [-3.496, 11.354, 17.81], [-5.837, 9.978, 17.828], [-4.409, 7.508, 17.853], [-2.178, 8.944, 17.84], [1.921, 1.76, 17.805], [4.24, 2.977, 17.776], [-2.756, 6.978, 20.195], [-1.548, 4.557, 19.856], [0.838, 5.805, 19.743], [2.232, 3.44, 20.34], [-5.466, 11.843, 19.886], [-4.024, 9.461, 19.837], [-6.334, 8.142, 20.048], [-0.411, 8.302, 19.78], [-0.083, 2.124, 19.8], [-7.775, 10.526, 20.004]]}, "structure_relaxed_in_r2scan": {"lattice_angstrom": [[4.615, 2.664, 0.0], [-9.23, 10.658, 0.0], [4.425, -1.074, 37.503]], "species": ["Sn", "Sn", "Sn", "Sn", "Pt", "Pt", "Sn", "Pt", "Pt", "Pt", "Si", "Si", "Pt", "Pt", "Pt", "Pt", "Pt", "Pt", "Pt", "Pt", "Pt", "Si", "Si", "Si", "Si", "Si", "Si", "Si", "Si", "Si", "C", "C", "C", "C", "C", "C", "C", "C", "C", "Si", "Si", "Si", "Si", "Si", "Si", "Si", "Si", "Si", "C", "C", "C", "C", "C", "C", "C", "C", "C", "Si", "Si", "Si", "Si", "Si", "Si", "Si", "Si", "Si", "C", "C", "C", "C", "C", "C", "C", "C", "C", "Si", "Si", "Si", "Si", "Si", "Si", "Si", "Si", "Si", "C", "C", "C", "C", "C", "C", "C", "C", "C", "Si", "Si", "Si", "Si", "Si", "Si", "Si", "Si", "Si", "C", "C", "C", "C", "C", "C", "C", "C", "C", "Si", "Si", "Si", "Si", "Si", "Si", "Si", "Si", "Si", "C", "C", "C", "C", "C", "C", "C", "C", "C", "Si", "Si", "Si", "Si", "Si", "Si", "Si", "Si", "Si", "C", "C", "C", "C", "C", "C", "C", "C", "C", "Si", "Si", "Si", "Si", "Si", "Si", "Si", "Si", "Si", "C", "C", "C", "C", "C", "C", "C", "C", "C", "Si", "Si", "Si", "Si", "Si", "Si", "Si", "Si", "Si", "Pt", "Pt", "Pt", "Pt", "Pt", "Pt", "Pt", "Pt", "Pt", "Pt", "Pt", "Pt", "Sn", "Pt", "Sn", "Sn", "Sn", "Sn", "Pt", "Pt", "Pt", "Pt", "Pt", "Pt", "Pt", "Pt", "Pt", "Pt", "Pt", "Sn", "Pt", "Sn", "Pt", "Sn", "Pt", "Sn", "Pt", "Sn", "Pt", "Pt", "Pt", "Pt", "Pt", "Pt", "Pt", "Pt", "Pt", "Pt"], "cartesian_positions_angstrom": [[-4.389, 4.906, -15.536], [-0.16, 4.176, -15.418], [-6.38, 10.014, -15.358], [3.185, 3.509, -15.262], [-4.398, 11.837, -15.288], [1.125, 1.664, -15.421], [-2.938, 9.403, -14.875], [-4.994, 7.66, -15.493], [-2.314, 6.683, -15.176], [1.713, 5.759, -14.132], [1.494, 1.006, -13.147], [-2.985, 5.478, -13.093], [-4.846, 9.909, -12.779], [-0.51, 7.222, -12.809], [-0.929, 4.582, -12.678], [-7.585, 9.377, -12.743], [-5.864, 7.216, -12.736], [-0.583, 1.898, -12.631], [-5.601, 12.484, -12.677], [1.544, 3.53, -12.663], [-3.235, 7.688, -12.606], [1.534, 4.37, -10.44], [-0.039, 7.124, -10.466], [-1.513, 4.458, -10.41], [-4.613, 9.779, -10.427], [-6.131, 7.123, -10.411], [-7.661, 9.743, -10.409], [-0.038, 1.795, -10.365], [-6.114, 12.458, -10.386], [-3.096, 7.16, -10.355], [1.53, 6.2, -9.887], [-7.685, 11.552, -9.819], [-1.56, 6.233, -9.757], [-4.61, 6.214, -9.748], [-0.008, 3.556, -9.711], [-4.597, 11.549, -9.744], [-3.068, 8.931, -9.734], [-6.131, 8.89, -9.736], [3.072, 3.549, -9.708], [1.534, 6.216, -7.928], [-7.687, 11.551, -7.894], [-1.544, 6.228, -7.876], [-4.615, 6.216, -7.873], [-0.004, 3.561, -7.847], [-4.606, 11.551, -7.86], [-6.143, 8.888, -7.861], [-3.073, 8.905, -7.856], [3.072, 3.556, -7.844], [-3.075, 5.321, -7.259], [0.002, 5.342, -7.254], [-1.551, 2.674, -7.245], [-6.152, 10.669, -7.244], [-1.54, 8.001, -7.236], [1.535, 2.662, -7.235], [-9.222, 10.666, -7.242], [-4.607, 7.997, -7.236], [-3.07, 10.673, -7.223], [-6.153, 10.664, -5.351], [-4.611, 7.996, -5.349], [-3.074, 10.664, -5.342], [-3.075, 5.326, -5.361], [-1.538, 7.997, -5.35], [-1.546, 2.672, -5.353], [0.003, 5.338, -5.358], [0.004, 0.005, -5.35], [1.536, 2.663, -5.348], [1.539, 0.891, -4.711], [-6.149, 8.887, -4.712], [-4.615, 11.551, -4.713], [-4.612, 6.218, -4.717], [-3.075, 8.885, -4.711], [1.536, 6.22, -4.713], [-1.539, 6.218, -4.719], [3.076, 3.556, -4.718], [-0.002, 3.558, -4.72], [1.538, 0.888, -2.831], [-6.153, 8.882, -2.831], [-4.615, 11.546, -2.831], [-4.615, 6.217, -2.831], [-3.077, 8.882, -2.831], [1.538, 6.217, -2.831], [-1.538, 6.217, -2.831], [3.077, 3.553, -2.831], [0.0, 3.553, -2.831], [0.0, 1.776, -2.204], [-7.692, 9.77, -2.204], [-6.153, 12.434, -2.204], [-1.538, 9.77, -2.204], [-4.615, 9.77, -2.204], [0.0, 7.105, -2.204], [-3.077, 7.105, -2.204], [1.538, 4.441, -2.204], [-1.538, 4.441, -2.204], [0.0, 1.776, -0.317], [-7.692, 9.77, -0.317], [-6.153, 12.434, -0.317], [-1.538, 9.77, -0.317], [-4.615, 9.77, -0.317], [0.0, 7.105, -0.317], [-3.077, 7.105, -0.317], [1.538, 4.441, -0.317], [-1.538, 4.441, -0.317], [-6.153, 10.658, 0.307], [-4.615, 7.993, 0.307], [-3.077, 10.658, 0.307], [-3.077, 5.329, 0.307], [-1.538, 7.993, 0.307], [-1.538, 2.664, 0.307], [0.0, 5.329, 0.307], [0.0, 0.0, 0.307], [1.538, 2.664, 0.307], [-6.153, 10.658, 2.2], [-4.615, 7.993, 2.2], [-3.077, 10.658, 2.2], [-3.077, 5.329, 2.2], [-1.538, 7.993, 2.2], [-1.538, 2.664, 2.2], [0.0, 5.329, 2.2], [0.0, 0.0, 2.2], [1.538, 2.664, 2.2], [0.0, 1.776, 2.831], [-7.692, 9.77, 2.831], [-6.153, 12.434, 2.831], [-1.538, 9.77, 2.831], [-4.615, 9.77, 2.831], [0.0, 7.105, 2.831], [-3.077, 7.105, 2.831], [1.538, 4.441, 2.831], [-1.538, 4.441, 2.831], [-0.005, 1.784, 4.713], [-7.691, 9.767, 4.71], [-6.149, 12.442, 4.711], [-1.532, 9.773, 4.714], [-4.619, 9.774, 4.712], [-0.005, 7.108, 4.719], [-3.076, 7.101, 4.718], [1.536, 4.441, 4.717], [-1.536, 4.446, 4.72], [1.539, 0.892, 5.309], [-6.153, 8.883, 5.351], [-4.615, 11.55, 5.351], [-4.614, 6.216, 5.363], [-3.076, 8.885, 5.318], [1.537, 6.219, 5.333], [-1.538, 6.219, 5.37], [3.076, 3.559, 5.356], [-0.002, 3.559, 5.363], [1.537, 0.894, 7.166], [-3.079, 8.884, 7.181], [-3.078, 3.558, 7.203], [-4.618, 11.554, 7.242], [3.076, 3.562, 7.249], [-6.155, 8.884, 7.241], [-4.614, 6.216, 7.261], [-0.001, 3.562, 7.26], [-1.538, 6.22, 7.272], [0.01, 0.016, 7.839], [-6.166, 10.666, 7.836], [1.538, 2.657, 7.839], [-3.082, 10.655, 7.847], [-4.61, 8.0, 7.843], [-1.554, 8.007, 7.864], [-1.545, 2.676, 7.872], [-3.074, 5.319, 7.882], [0.011, 5.339, 7.892], [0.303, 0.192, 9.685], [-6.449, 10.822, 9.684], [1.537, 2.311, 9.682], [-3.082, 10.32, 9.693], [-4.291, 8.169, 9.688], [-1.887, 8.186, 9.716], [-1.823, 2.86, 9.73], [-3.067, 4.962, 9.746], [0.288, 5.521, 9.762], [-7.721, 9.442, 11.164], [-5.864, 7.344, 11.148], [-0.281, 1.957, 11.214], [1.586, 4.072, 11.171], [-4.908, 9.953, 11.164], [-5.855, 12.6, 11.149], [-0.359, 7.311, 11.22], [-1.202, 4.612, 11.29], [-3.11, 6.719, 11.269], [1.658, 1.625, 13.379], [-3.414, 10.658, 13.516], [-1.806, 2.774, 13.482], [-1.921, 8.383, 13.338], [-4.578, 7.762, 13.549], [-6.118, 9.961, 13.598], [4.124, 2.82, 13.596], [0.388, 4.211, 13.618], [-3.262, 5.065, 13.53], [-2.708, 6.952, 15.439], [-1.383, 4.573, 15.666], [0.94, 5.902, 15.636], [2.309, 3.477, 15.469], [-5.488, 11.692, 15.632], [-4.002, 9.321, 15.83], [-6.335, 8.032, 15.71], [-0.413, 8.321, 15.655], [0.0, 2.165, 15.752], [-7.838, 10.428, 15.614], [-1.226, 6.434, 17.774], [-3.344, 4.919, 17.762], [-1.976, 2.398, 17.781], [0.231, 4.015, 17.829], [-3.514, 11.339, 17.772], [-5.852, 9.96, 17.842], [-4.333, 7.465, 17.891], [-2.155, 8.972, 17.888], [1.971, 1.839, 17.794], [4.323, 2.976, 17.81], [-2.775, 6.991, 20.293], [-1.536, 4.574, 19.975], [0.854, 5.825, 19.789], [2.249, 3.468, 20.423], [-5.494, 11.863, 19.91], [-4.072, 9.473, 19.869], [-6.361, 8.116, 20.066], [-0.412, 8.308, 19.84], [-0.055, 2.143, 19.827], [-7.774, 10.501, 20.004]]}}, {"contact_face": "(110)", "contact_strains_percent": [1.9, -6.4], "area_angstrom2": 65.6, "formula": "C72Pt44Si81Sn14", "electron_barrier_eV": 1.09, "hole_barrier_eV": 1.82, "interface_energy_J_per_m2": 0.3, "rough_electron_barrier_at_the_opposite_face_eV": 1.5, "k_mesh": [6, 2, 1], "largest_force_eV_per_angstrom": 0.071, "relaxation_settled": true, "thickest_mixed_layer_angstrom": 3.4, "contact_atoms": 58, "contact_atoms_over_3.6_angstrom_from_the_semiconductors": 33, "structure_from_the_learned_potential": {"lattice_angstrom": [[4.615, 2.664, 0.0], [-6.153, 10.658, 0.0], [1.52, 2.726, 40.292]], "species": ["Sn", "Sn", "Sn", "Pt", "Pt", "Pt", "Sn", "Sn", "Si", "Pt", "Pt", "Pt", "Pt", "Pt", "Pt", "Pt", "Pt", "Si", "Si", "Si", "Si", "Si", "Si", "Si", "Si", "C", "C", "C", "C", "C", "C", "C", "C", "Si", "Si", "Si", "Si", "Si", "Si", "Si", "Si", "C", "C", "C", "C", "C", "C", "C", "C", "Si", "Si", "Si", "Si", "Si", "Si", "Si", "Si", "C", "C", "C", "C", "C", "C", "C", "C", "Si", "Si", "Si", "Si", "Si", "Si", "Si", "Si", "C", "C", "C", "C", "C", "C", "C", "C", "Si", "Si", "Si", "Si", "Si", "Si", "Si", "Si", "C", "C", "C", "C", "C", "C", "C", "C", "Si", "Si", "Si", "Si", "Si", "Si", "Si", "Si", "C", "C", "C", "C", "C", "C", "C", "C", "Si", "Si", "Si", "Si", "Si", "Si", "Si", "Si", "C", "C", "C", "C", "C", "C", "C", "C", "Si", "Si", "Si", "Si", "Si", "Si", "Si", "Si", "C", "C", "C", "C", "C", "C", "C", "C", "Si", "Si", "Si", "Si", "Si", "Si", "Si", "Si", "C", "C", "C", "C", "C", "C", "C", "C", "Si", "Si", "Si", "Si", "Si", "Si", "Si", "Pt", "Pt", "Pt", "Pt", "Pt", "Pt", "Pt", "Pt", "Pt", "Pt", "Si", "Sn", "Pt", "Sn", "Sn", "Pt", "Pt", "Pt", "Pt", "Pt", "Sn", "Pt", "Sn", "Pt", "Sn", "Pt", "Pt", "Pt", "Pt", "Pt", "Pt", "Pt", "Sn", "Pt", "Sn", "Pt", "Sn", "Pt", "Pt", "Pt", "Pt", "Pt", "Pt"], "cartesian_positions_angstrom": [[-2.952, 10.471, -15.576], [-1.33, 6.944, -15.469], [0.68, 3.517, -15.427], [0.943, 8.351, -15.345], [2.993, 4.927, -15.446], [-4.684, 8.521, -14.955], [4.303, 2.71, -14.785], [1.763, 6.445, -13.622], [-3.276, 8.883, -13.026], [1.894, 3.954, -12.775], [-0.502, 7.485, -12.777], [-0.115, 2.067, -12.764], [-3.078, 6.621, -12.703], [-1.32, 10.073, -12.727], [-3.289, 12.05, -12.683], [-0.72, 4.763, -12.58], [-5.185, 10.094, -12.561], [1.562, 4.399, -10.473], [-0.046, 7.135, -10.462], [0.016, 1.78, -10.446], [-3.082, 7.075, -10.405], [-1.483, 4.47, -10.401], [-3.077, 12.415, -10.386], [-1.537, 9.782, -10.4], [-4.654, 9.798, -10.331], [1.543, 6.224, -9.891], [3.099, 3.544, -9.78], [-3.088, 8.877, -9.79], [0.025, 3.551, -9.755], [-0.013, 8.885, -9.743], [-1.535, 6.228, -9.734], [1.53, 0.912, -9.713], [-1.555, 11.538, -9.709], [1.542, 6.221, -7.936], [3.083, 3.554, -7.883], [0.013, 3.555, -7.877], [-3.08, 8.878, -7.88], [-1.534, 6.222, -7.865], [-0.003, 8.881, -7.866], [1.535, 0.899, -7.844], [-1.548, 11.543, -7.839], [-1.539, 2.672, -7.274], [0.013, 5.336, -7.267], [1.54, 7.986, -7.262], [-1.542, 7.997, -7.242], [0.001, 10.658, -7.24], [1.546, 2.674, -7.237], [4.611, 2.668, -7.233], [-3.085, 10.65, -7.235], [-4.611, 7.994, -5.348], [-3.078, 10.655, -5.346], [-3.074, 5.323, -5.362], [-1.54, 7.994, -5.35], [-1.541, 2.668, -5.366], [0.008, 5.332, -5.365], [-0.002, 0.004, -5.345], [1.541, 2.669, -5.349], [-1.538, 11.546, -4.718], [1.539, 0.891, -4.715], [0.003, 8.879, -4.721], [-3.075, 8.881, -4.713], [1.54, 6.217, -4.721], [-1.535, 6.214, -4.725], [3.076, 3.558, -4.718], [-0.002, 3.555, -4.724], [-1.538, 11.546, -2.831], [1.538, 0.888, -2.831], [0.0, 8.882, -2.831], [-3.077, 8.882, -2.831], [1.538, 6.217, -2.831], [-1.538, 6.217, -2.831], [3.077, 3.553, -2.831], [0.0, 3.553, -2.831], [-3.077, 12.434, -2.204], [0.0, 1.776, -2.204], [-1.538, 9.77, -2.204], [-4.615, 9.77, -2.204], [0.0, 7.105, -2.204], [-3.077, 7.105, -2.204], [1.538, 4.441, -2.204], [-1.538, 4.441, -2.204], [-3.077, 12.434, -0.317], [0.0, 1.776, -0.317], [-1.538, 9.77, -0.317], [-4.615, 9.77, -0.317], [0.0, 7.105, -0.317], [-3.077, 7.105, -0.317], [1.538, 4.441, -0.317], [-1.538, 4.441, -0.317], [-4.615, 7.993, 0.307], [-3.077, 10.658, 0.307], [-3.077, 5.329, 0.307], [-1.538, 7.993, 0.307], [-1.538, 2.664, 0.307], [0.0, 5.329, 0.307], [0.0, 0.0, 0.307], [1.538, 2.664, 0.307], [-4.615, 7.993, 2.2], [-3.077, 10.658, 2.2], [-3.077, 5.329, 2.2], [-1.538, 7.993, 2.2], [-1.538, 2.664, 2.2], [0.0, 5.329, 2.2], [0.0, 0.0, 2.2], [1.538, 2.664, 2.2], [-3.077, 12.434, 2.831], [0.0, 1.776, 2.831], [-1.538, 9.77, 2.831], [-4.615, 9.77, 2.831], [0.0, 7.105, 2.831], [-3.077, 7.105, 2.831], [1.538, 4.441, 2.831], [-1.538, 4.441, 2.831], [-3.077, 12.432, 4.717], [0.004, 1.775, 4.714], [-1.54, 9.767, 4.72], [-4.615, 9.766, 4.719], [-0.001, 7.103, 4.717], [-3.079, 7.104, 4.72], [1.541, 4.44, 4.715], [-1.537, 4.442, 4.714], [-1.542, 11.544, 5.351], [1.54, 0.881, 5.348], [-0.003, 8.876, 5.352], [-3.076, 8.88, 5.359], [1.542, 6.218, 5.342], [-1.542, 6.219, 5.347], [3.082, 3.552, 5.342], [0.001, 3.551, 5.337], [0.002, 3.55, 7.218], [1.545, 6.217, 7.225], [3.084, 3.554, 7.226], [-4.613, 11.537, 7.231], [-1.543, 6.216, 7.231], [-1.548, 11.543, 7.237], [-0.007, 8.868, 7.238], [-3.076, 8.874, 7.248], [0.002, 5.334, 7.825], [1.548, 2.658, 7.827], [-0.008, 10.65, 7.843], [-1.534, 2.664, 7.863], [-3.078, 5.328, 7.87], [0.002, -0.004, 7.873], [-3.084, 10.651, 7.894], [-1.543, 7.979, 7.902], [0.013, 5.304, 9.698], [1.536, 2.679, 9.702], [-0.012, 10.651, 9.71], [-3.072, 5.321, 9.764], [-1.51, 2.678, 9.769], [-0.002, 0.004, 9.769], [-3.095, 10.657, 9.8], [-1.547, 7.959, 9.814], [0.034, 3.558, 10.31], [1.535, 6.22, 10.359], [3.08, 3.551, 10.368], [-0.006, 8.884, 10.374], [-1.538, 11.539, 10.381], [-3.104, 8.864, 10.406], [1.516, 0.919, 10.414], [-1.517, 6.154, 10.423], [1.327, 5.965, 12.198], [2.737, 3.528, 12.21], [-0.022, 9.195, 12.225], [-1.295, 11.386, 12.242], [-3.43, 8.698, 12.268], [1.365, 1.288, 12.266], [-1.289, 5.777, 12.289], [0.416, 3.839, 12.447], [-2.918, 12.32, 13.602], [-0.052, 7.322, 13.58], [-1.857, 9.593, 13.68], [-2.812, 6.852, 13.706], [-4.712, 10.107, 13.773], [-0.432, 1.651, 13.802], [-1.887, 3.999, 13.861], [0.635, 5.054, 15.018], [0.014, 10.338, 15.816], [2.804, 4.657, 15.812], [1.262, 7.918, 15.998], [4.078, 2.613, 16.086], [-4.242, 11.543, 16.138], [-2.119, 8.507, 16.161], [-1.139, 4.008, 16.678], [-0.607, 6.666, 17.322], [1.49, 3.309, 17.179], [-2.084, 10.888, 17.506], [2.003, 1.337, 19.015], [4.391, 2.677, 18.805], [0.075, 4.673, 19.062], [2.296, 6.114, 18.957], [-1.923, 8.506, 18.891], [0.309, 9.968, 18.662], [-1.917, 10.863, 20.36], [-4.235, 9.515, 20.252], [2.453, 3.81, 20.228], [0.115, 2.474, 20.728], [0.103, 7.23, 20.26], [-2.268, 5.97, 19.973], [4.369, 2.594, 21.879], [2.145, 1.144, 21.938], [2.3, 6.236, 21.828], [-0.132, 5.018, 21.835], [0.407, 9.713, 21.656], [-1.957, 8.352, 21.748], [-4.122, 9.456, 23.279], [-1.725, 10.667, 23.166], [-0.534, 2.206, 23.559], [1.818, 3.59, 23.009], [-2.273, 5.974, 23.425], [0.04, 7.34, 23.292]]}, "structure_relaxed_in_r2scan": {"lattice_angstrom": [[4.615, 2.664, 0.0], [-6.153, 10.658, 0.0], [1.469, 2.728, 40.387]], "species": ["Sn", "Sn", "Sn", "Pt", "Pt", "Pt", "Sn", "Sn", "Si", "Pt", "Pt", "Pt", "Pt", "Pt", "Pt", "Pt", "Pt", "Si", "Si", "Si", "Si", "Si", "Si", "Si", "Si", "C", "C", "C", "C", "C", "C", "C", "C", "Si", "Si", "Si", "Si", "Si", "Si", "Si", "Si", "C", "C", "C", "C", "C", "C", "C", "C", "Si", "Si", "Si", "Si", "Si", "Si", "Si", "Si", "C", "C", "C", "C", "C", "C", "C", "C", "Si", "Si", "Si", "Si", "Si", "Si", "Si", "Si", "C", "C", "C", "C", "C", "C", "C", "C", "Si", "Si", "Si", "Si", "Si", "Si", "Si", "Si", "C", "C", "C", "C", "C", "C", "C", "C", "Si", "Si", "Si", "Si", "Si", "Si", "Si", "Si", "C", "C", "C", "C", "C", "C", "C", "C", "Si", "Si", "Si", "Si", "Si", "Si", "Si", "Si", "C", "C", "C", "C", "C", "C", "C", "C", "Si", "Si", "Si", "Si", "Si", "Si", "Si", "Si", "C", "C", "C", "C", "C", "C", "C", "C", "Si", "Si", "Si", "Si", "Si", "Si", "Si", "Si", "C", "C", "C", "C", "C", "C", "C", "C", "Si", "Si", "Si", "Si", "Si", "Si", "Si", "Pt", "Pt", "Pt", "Pt", "Pt", "Pt", "Pt", "Pt", "Pt", "Pt", "Si", "Sn", "Pt", "Sn", "Sn", "Pt", "Pt", "Pt", "Pt", "Pt", "Sn", "Pt", "Sn", "Pt", "Sn", "Pt", "Pt", "Pt", "Pt", "Pt", "Pt", "Pt", "Sn", "Pt", "Sn", "Pt", "Sn", "Pt", "Pt", "Pt", "Pt", "Pt", "Pt"], "cartesian_positions_angstrom": [[-2.853, 10.421, -15.576], [-1.286, 6.922, -15.431], [0.719, 3.37, -15.346], [1.002, 8.268, -15.432], [2.952, 4.873, -15.522], [-4.617, 8.453, -14.97], [4.336, 2.686, -14.823], [1.803, 6.432, -13.623], [-3.264, 8.839, -13.009], [1.895, 3.969, -12.764], [-0.472, 7.465, -12.766], [-0.09, 2.045, -12.771], [-3.055, 6.593, -12.699], [-1.332, 10.055, -12.742], [-3.334, 12.052, -12.675], [-0.699, 4.759, -12.558], [-5.169, 10.043, -12.609], [1.558, 4.41, -10.464], [-0.046, 7.142, -10.451], [0.004, 1.79, -10.434], [-3.087, 7.07, -10.398], [-1.496, 4.473, -10.39], [-3.086, 12.425, -10.38], [-1.539, 9.791, -10.402], [-4.666, 9.801, -10.35], [1.538, 6.23, -9.876], [3.093, 3.547, -9.77], [-3.094, 8.882, -9.807], [0.019, 3.557, -9.748], [-0.02, 8.892, -9.735], [-1.54, 6.23, -9.727], [1.525, 0.913, -9.722], [-1.562, 11.545, -9.711], [1.537, 6.224, -7.926], [3.08, 3.555, -7.875], [0.008, 3.559, -7.87], [-3.085, 8.883, -7.888], [-1.539, 6.224, -7.858], [-0.01, 8.886, -7.861], [1.531, 0.902, -7.847], [-1.552, 11.548, -7.841], [-1.542, 2.674, -7.266], [0.008, 5.339, -7.256], [1.535, 7.99, -7.255], [-1.55, 8.001, -7.239], [-0.003, 10.663, -7.238], [1.542, 2.676, -7.231], [4.61, 2.671, -7.228], [-3.088, 10.654, -7.234], [-4.615, 7.996, -5.348], [-3.082, 10.656, -5.345], [-3.078, 5.326, -5.358], [-1.544, 7.996, -5.349], [-1.542, 2.67, -5.362], [0.005, 5.334, -5.358], [-0.004, 0.005, -5.343], [1.538, 2.671, -5.346], [-1.541, 11.547, -4.716], [1.537, 0.892, -4.713], [-0.001, 8.882, -4.719], [-3.079, 8.883, -4.712], [1.539, 6.219, -4.718], [-1.539, 6.217, -4.722], [3.075, 3.56, -4.715], [-0.003, 3.557, -4.721], [-1.538, 11.546, -2.831], [1.538, 0.888, -2.831], [0.0, 8.882, -2.831], [-3.077, 8.882, -2.831], [1.538, 6.217, -2.831], [-1.538, 6.217, -2.831], [3.077, 3.553, -2.831], [0.0, 3.553, -2.831], [-3.077, 12.434, -2.204], [0.0, 1.776, -2.204], [-1.538, 9.77, -2.204], [-4.615, 9.77, -2.204], [0.0, 7.105, -2.204], [-3.077, 7.105, -2.204], [1.538, 4.441, -2.204], [-1.538, 4.441, -2.204], [-3.077, 12.434, -0.317], [0.0, 1.776, -0.317], [-1.538, 9.77, -0.317], [-4.615, 9.77, -0.317], [0.0, 7.105, -0.317], [-3.077, 7.105, -0.317], [1.538, 4.441, -0.317], [-1.538, 4.441, -0.317], [-4.615, 7.993, 0.307], [-3.077, 10.658, 0.307], [-3.077, 5.329, 0.307], [-1.538, 7.993, 0.307], [-1.538, 2.664, 0.307], [0.0, 5.329, 0.307], [0.0, 0.0, 0.307], [1.538, 2.664, 0.307], [-4.615, 7.993, 2.2], [-3.077, 10.658, 2.2], [-3.077, 5.329, 2.2], [-1.538, 7.993, 2.2], [-1.538, 2.664, 2.2], [0.0, 5.329, 2.2], [0.0, 0.0, 2.2], [1.538, 2.664, 2.2], [-3.077, 12.434, 2.831], [0.0, 1.776, 2.831], [-1.538, 9.77, 2.831], [-4.615, 9.77, 2.831], [0.0, 7.105, 2.831], [-3.077, 7.105, 2.831], [1.538, 4.441, 2.831], [-1.538, 4.441, 2.831], [-3.077, 12.435, 4.716], [0.003, 1.777, 4.713], [-1.54, 9.77, 4.719], [-4.616, 9.768, 4.719], [-0.001, 7.106, 4.716], [-3.08, 7.107, 4.72], [1.541, 4.444, 4.715], [-1.537, 4.444, 4.713], [-1.543, 11.546, 5.35], [1.54, 0.885, 5.345], [-0.004, 8.879, 5.352], [-3.075, 8.884, 5.355], [1.542, 6.222, 5.341], [-1.542, 6.222, 5.344], [3.082, 3.555, 5.342], [0.001, 3.554, 5.336], [0.002, 3.556, 7.216], [1.544, 6.225, 7.225], [3.086, 3.558, 7.225], [-4.612, 11.542, 7.229], [-1.544, 6.223, 7.229], [-1.548, 11.55, 7.238], [-0.007, 8.875, 7.24], [-3.076, 8.883, 7.246], [0.001, 5.339, 7.822], [1.549, 2.664, 7.823], [-0.007, 10.659, 7.837], [-1.533, 2.67, 7.857], [-3.078, 5.334, 7.866], [0.005, 0.003, 7.87], [-3.084, 10.659, 7.892], [-1.546, 7.986, 7.897], [0.008, 5.315, 9.696], [1.534, 2.685, 9.697], [-0.013, 10.658, 9.704], [-3.076, 5.327, 9.764], [-1.514, 2.684, 9.763], [-0.002, 0.011, 9.769], [-3.094, 10.666, 9.804], [-1.548, 7.97, 9.814], [0.037, 3.571, 10.308], [1.532, 6.224, 10.352], [3.08, 3.556, 10.36], [-0.008, 8.894, 10.368], [-1.536, 11.546, 10.381], [-3.105, 8.874, 10.409], [1.514, 0.929, 10.415], [-1.523, 6.162, 10.42], [1.33, 5.97, 12.191], [2.758, 3.524, 12.197], [-0.032, 9.228, 12.21], [-1.3, 11.373, 12.238], [-3.435, 8.698, 12.268], [1.364, 1.3, 12.263], [-1.299, 5.799, 12.283], [0.438, 3.828, 12.432], [-2.9, 12.333, 13.595], [-0.047, 7.344, 13.552], [-1.868, 9.581, 13.699], [-2.82, 6.838, 13.711], [-4.709, 10.142, 13.734], [-0.461, 1.685, 13.791], [-1.876, 4.027, 13.832], [0.634, 5.048, 14.995], [0.006, 10.198, 15.852], [2.774, 4.629, 15.813], [1.183, 7.746, 15.998], [4.093, 2.627, 16.087], [-4.21, 11.53, 16.108], [-2.17, 8.476, 16.175], [-1.139, 3.997, 16.669], [-0.703, 6.651, 17.409], [1.451, 3.278, 17.156], [-2.086, 10.891, 17.556], [2.013, 1.348, 19.034], [4.387, 2.72, 18.783], [0.064, 4.654, 19.078], [2.28, 6.093, 18.951], [-1.88, 8.563, 18.961], [0.347, 10.018, 18.576], [-1.985, 10.82, 20.454], [-4.341, 9.484, 20.216], [2.469, 3.806, 20.26], [0.108, 2.464, 20.775], [0.093, 7.206, 20.326], [-2.317, 5.974, 19.882], [4.357, 2.572, 21.948], [2.132, 1.132, 21.94], [2.286, 6.193, 21.898], [-0.118, 4.986, 21.847], [0.4, 9.712, 21.638], [-1.917, 8.332, 21.808], [-4.081, 9.48, 23.276], [-1.658, 10.645, 23.271], [-0.549, 2.154, 23.646], [1.81, 3.548, 23.046], [-2.108, 6.072, 23.255], [0.278, 7.376, 23.528]]}}, {"contact_face": "(111)", "contact_strains_percent": [-6.4, -6.4], "area_angstrom2": 24.6, "formula": "C24Pt18Si29Sn4", "electron_barrier_eV": 0.8, "hole_barrier_eV": 2.11, "interface_energy_J_per_m2": -0.87, "rough_electron_barrier_at_the_opposite_face_eV": 1.57, "k_mesh": [6, 6, 1], "largest_force_eV_per_angstrom": 0.051, "relaxation_settled": true, "thickest_mixed_layer_angstrom": 1.9, "contact_atoms": 22, "contact_atoms_over_3.6_angstrom_from_the_semiconductors": 9, "structure_from_the_learned_potential": {"lattice_angstrom": [[4.615, 2.664, 0.0], [-4.615, 2.664, 0.0], [-4.605, -1.703, 38.126]], "species": ["Sn", "Pt", "Pt", "Pt", "Si", "Pt", "Pt", "Pt", "Si", "Si", "Si", "C", "C", "C", "Si", "Si", "Si", "C", "C", "C", "Si", "Si", "Si", "C", "C", "C", "Si", "Si", "Si", "C", "C", "C", "Si", "Si", "Si", "C", "C", "C", "Si", "Si", "Si", "C", "C", "C", "Si", "Si", "Si", "C", "C", "C", "Si", "Si", "Si", "C", "C", "C", "Si", "Si", "Si", "Pt", "Pt", "Pt", "Si", "Pt", "Pt", "Pt", "Sn", "Pt", "Pt", "Pt", "Sn", "Pt", "Pt", "Pt", "Sn"], "cartesian_positions_angstrom": [[3.07, 3.55, -15.796], [0.855, 2.29, -15.268], [-1.531, 3.446, -15.233], [0.671, 4.94, -15.29], [1.526, 0.894, -13.32], [-0.444, 2.041, -12.697], [1.523, 3.935, -12.71], [-1.1, 4.697, -12.704], [-0.044, 1.789, -10.413], [1.546, 4.398, -10.42], [3.109, 1.806, -10.415], [-3.08, 3.554, -9.852], [-0.001, 3.553, -9.736], [-1.542, 0.888, -9.716], [-3.073, 3.557, -7.918], [0.004, 3.555, -7.863], [3.078, 3.555, -7.855], [-1.543, 2.672, -7.249], [-4.604, 2.671, -7.251], [1.54, 2.658, -7.245], [-1.535, 2.673, -5.354], [0.013, 0.006, -5.357], [1.545, 2.663, -5.354], [1.545, 0.892, -4.712], [-1.53, 0.892, -4.724], [0.008, 3.557, -4.721], [1.538, 0.888, -2.831], [-1.538, 0.888, -2.831], [0.0, 3.553, -2.831], [0.0, 1.776, -2.204], [1.538, 4.441, -2.204], [-1.538, 4.441, -2.204], [0.0, 1.776, -0.317], [1.538, 4.441, -0.317], [-1.538, 4.441, -0.317], [-1.538, 2.664, 0.307], [0.0, 0.0, 0.307], [1.538, 2.664, 0.307], [-1.538, 2.664, 2.2], [0.0, 0.0, 2.2], [1.538, 2.664, 2.2], [0.0, 1.776, 2.831], [1.538, 4.441, 2.831], [-1.538, 4.441, 2.831], [-0.003, 1.777, 4.712], [1.536, 4.434, 4.711], [-1.534, 4.439, 4.712], [1.539, 0.884, 5.32], [-1.537, 0.884, 5.356], [0.002, 3.55, 5.367], [1.53, 0.886, 7.183], [-1.549, 0.885, 7.248], [-0.007, 3.549, 7.261], [-1.556, 2.664, 7.861], [-0.001, 0.008, 7.866], [1.536, 2.646, 7.858], [-1.859, 2.844, 9.711], [-4.321, 2.854, 9.716], [1.56, 2.3, 9.713], [-1.19, 4.62, 11.236], [-0.292, 1.973, 11.232], [1.549, 4.065, 11.149], [0.412, 0.593, 13.065], [-1.958, 2.679, 13.383], [0.478, 3.655, 13.718], [-0.175, 1.402, 15.174], [2.514, 2.263, 14.738], [-1.444, -0.14, 17.258], [1.018, 1.0, 17.604], [-3.838, 1.059, 16.613], [-1.306, 2.455, 17.762], [0.099, 2.271, 20.168], [-2.218, 0.861, 19.925], [-2.272, 3.571, 20.262], [-4.528, 2.22, 19.668]]}, "structure_relaxed_in_r2scan": {"lattice_angstrom": [[4.615, 2.664, 0.0], [-4.615, 2.664, 0.0], [-5.031, -1.723, 38.193]], "species": ["Sn", "Pt", "Pt", "Pt", "Si", "Pt", "Pt", "Pt", "Si", "Si", "Si", "C", "C", "C", "Si", "Si", "Si", "C", "C", "C", "Si", "Si", "Si", "C", "C", "C", "Si", "Si", "Si", "C", "C", "C", "Si", "Si", "Si", "C", "C", "C", "Si", "Si", "Si", "C", "C", "C", "Si", "Si", "Si", "C", "C", "C", "Si", "Si", "Si", "C", "C", "C", "Si", "Si", "Si", "Pt", "Pt", "Pt", "Si", "Pt", "Pt", "Pt", "Sn", "Pt", "Pt", "Pt", "Sn", "Pt", "Pt", "Pt", "Sn"], "cartesian_positions_angstrom": [[3.033, 3.475, -16.004], [0.848, 2.199, -15.291], [-1.568, 3.299, -15.132], [0.578, 4.846, -15.3], [1.516, 0.93, -13.273], [-0.446, 2.042, -12.675], [1.532, 3.96, -12.712], [-1.099, 4.721, -12.694], [-0.044, 1.797, -10.398], [1.543, 4.409, -10.416], [3.1, 1.814, -10.403], [-3.081, 3.559, -9.84], [-0.005, 3.565, -9.736], [-1.546, 0.896, -9.706], [-3.08, 3.558, -7.905], [-0.004, 3.559, -7.859], [3.072, 3.558, -7.848], [-1.548, 2.676, -7.241], [-4.611, 2.672, -7.242], [1.532, 2.661, -7.241], [-1.544, 2.67, -5.35], [0.003, 0.004, -5.351], [1.535, 2.661, -5.351], [1.536, 0.89, -4.71], [-1.54, 0.89, -4.719], [-0.002, 3.554, -4.717], [1.538, 0.888, -2.831], [-1.538, 0.888, -2.831], [0.0, 3.553, -2.831], [0.0, 1.776, -2.204], [1.538, 4.441, -2.204], [-1.538, 4.441, -2.204], [0.0, 1.776, -0.317], [1.538, 4.441, -0.317], [-1.538, 4.441, -0.317], [-1.538, 2.664, 0.307], [0.0, 0.0, 0.307], [1.538, 2.664, 0.307], [-1.538, 2.664, 2.2], [0.0, 0.0, 2.2], [1.538, 2.664, 2.2], [0.0, 1.776, 2.831], [1.538, 4.441, 2.831], [-1.538, 4.441, 2.831], [-0.002, 1.775, 4.716], [1.541, 4.431, 4.716], [-1.532, 4.437, 4.716], [1.539, 0.882, 5.322], [-1.536, 0.882, 5.358], [0.004, 3.549, 5.362], [1.54, 0.876, 7.186], [-1.537, 0.874, 7.252], [0.006, 3.541, 7.259], [-1.543, 2.656, 7.852], [0.009, -0.003, 7.864], [1.542, 2.636, 7.857], [-1.837, 2.806, 9.701], [-4.285, 2.846, 9.713], [1.567, 2.275, 9.715], [-1.162, 4.554, 11.167], [-0.261, 1.929, 11.327], [1.609, 4.052, 11.129], [0.452, 0.45, 13.051], [-2.008, 2.389, 13.584], [0.374, 3.463, 13.599], [0.077, 1.23, 15.267], [2.58, 2.255, 14.621], [-1.521, -0.09, 17.191], [1.091, 0.798, 17.864], [-3.701, 1.344, 16.226], [-0.983, 2.614, 17.494], [-0.059, 2.497, 20.026], [-2.4, 1.137, 19.53], [-2.39, 3.827, 20.338], [-4.722, 2.468, 20.153]]}}], "notes_on_the_results": {"notes": ["in 2 of its 3 cells the two crystals have mixed, so the interface isn't abrupt: the barrier there is that of the mixed layer found, and not of the contact's own crystal and face, and the interface energy includes the heat of that reaction, as far as this thin cell and short search let it go", "the search could add or remove atoms at the chemical potentials given, as if from a reservoir, and the interface energy includes what that gained; had the two crystals been their only source, with pure elements left over, the same cells would give 0.64 J/m², or less if those elements reacted in turn"]}, "run_times": ["structure search with the learned potential PET-MAD, 3 runs (75 to 222 atoms): 442 to 997 s each on 16 vCPUs (AMD EPYC).", "r²SCAN relaxation in our DFT code, 3 runs (75 to 222 atoms): 195 to 759 s each on 16 vCPUs (AMD EPYC, Intel Xeon).", "r²SCAN single point in our DFT code (222 atoms): 957 s on 16 vCPUs (AMD EPYC).", "r²SCAN single point in our DFT code, 2 runs (75 to 211 atoms): 88 to 257 s each on 16 vCPUs (AMD EPYC, Intel Xeon)."]}